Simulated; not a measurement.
{"formula": "La6Si2Bi", "space_group": "Immm", "property": "relaxed structure and formation energy", "method": {"name": "r²SCAN", "program": "dft", "known_error": "On alloys and other crystals with few anions or none in our tests, it missed measured formation enthalpies by 0.05 eV per atom and volumes by 1.5% on average. Its competing phases and elements may have used any of our builds. Put on one zero, their energies agreed within 0.13 meV per atom in nine of ten, but about one magnetic run in fifty ended in another state."}, "notes": ["A learned potential took the relaxation's first steps, and DFT finished it. No distortion of lower symmetry was looked for, except any that an order of spins or orbitals brings, so the crystal may be unstable against one.", "The values with spin–orbit coupling rest on a further run, with no atom moved and the spins started along c. All the others leave it out.", "The hull is built from a list of measured and predicted phases of these elements, in the same method. Most of those were relaxed by a learned potential and then loosely by DFT, which in a few left the potential's cell as it was.", "Without spin–orbit coupling, which lowers free atoms of Tl, Pb, Bi and Po, the cohesive energy is too high.", "The states at the Fermi level are averaged over about 0.1 eV.", "A label such as La1 counts that element's sites, in the structure's order.", "The formation energy is relative to double hcp La, diamond Si and rhombohedral Bi.", "Our list of phases has no other structure of this formula, so none was compared."], "caution": "Some of these results are doubtful; see the notes after them.", "values": {"formation_energy_eV_per_atom": -0.67, "energy_above_hull_meV_per_atom": 47, "cohesive_energy_eV_per_atom": 4.58, "band_gap_eV": 0.0, "states_at_fermi_level_per_eV_per_atom": 0.71, "unenhanced_sommerfeld_coefficient_mJ_per_K2_per_mol_of_atoms": 1.67, "density_g_per_cm3": 6.46, "volume_Å3_per_atom": 31.38, "magnetic_order": "ferromagnetic", "kind_of_order_is_decided_in_this_method": false, "net_moment_μB_per_formula_unit": 2.56, "formation_energy_with_spin_orbit_eV_per_atom": -0.662, "band_gap_with_spin_orbit_eV": 0.0, "states_at_fermi_level_with_spin_orbit_per_eV_per_atom": 0.7, "dimensions_of_bonding": 3, "is_polar": false, "nearest_neighbours_Å": {"Si–Si": 2.42, "La–Si": 3.08, "La–Bi": 3.41}, "neighbours": {"La1": "2 Si at 3.18 and 3.42 Å, 2 Bi at 3.43 and 3.63 Å and 8 La at 3.66 to 3.84 Å", "La2": "3 Si (1 at 3.08 and 2 at 3.13 Å), 1 Bi at 3.54 Å and 10 La at 3.66 to 4.10 Å", "La3": "3 Si (2 at 3.19 and 1 at 3.38 Å), 2 Bi at 3.41 and 3.83 Å and 9 La at 3.76 to 4.05 Å", "Si1 and Si2": "1 Si at 2.42 Å and 8 La at 3.08 to 3.42 Å", "Bi1": "12 La (4 at 3.54, 4 at 3.63 and 4 at 3.83 Å) [icosahedron]", "Bi2": "8 La (4 at 3.41 and 4 at 3.43 Å)"}, "shortest_distances_of_other_pairs_Å": {"Si–Bi": 3.93}, "lowest_mixture_of_other_formulas": [{"formula": "La5Si3", "space_group": "I4/mcm", "share_of_atoms": 0.444, "formation_energy_eV_per_atom": -0.676, "structure_is_from": "the Materials Project"}, {"formula": "La5SiBi2", "space_group": "Pnma", "share_of_atoms": 0.444, "formation_energy_eV_per_atom": -0.937, "structure_is_by_analogy": true}, {"formula": "La", "share_of_atoms": 0.111}], "energy_above_that_mixture_meV_per_atom": 47}, "structure": {"cell": {"a": 9.891, "b": 10.285, "c": 11.105}, "sites": [["La", "8l", 0, 0.2888, 0.2387], ["La", "8m", 0.2071, 0, 0.1834], ["La", "8n", 0.2799, 0.3059, 0], ["Si", "4g", 0, 0.1177, 0], ["Si", "4i", 0, 0, 0.3909], ["Bi", "2b", 0, 0.5, 0.5], ["Bi", "2d", 0.5, 0, 0.5]], "relaxed_in": "r²SCAN", "before_relaxation": {"source": "a calculated one from the Alexandria database", "space_group": "Immm", "cell": {"a": 9.895, "b": 10.191, "c": 11.003}, "sites": [["La", "8l", 0, 0.2875, 0.2429], ["La", "8m", 0.2067, 0, 0.1825], ["La", "8n", 0.2788, 0.3056, 0], ["Si", "4g", 0, 0.1202, 0], ["Si", "4i", 0, 0, 0.3908], ["Bi", "2b", 0, 0.5, 0.5], ["Bi", "2d", 0.5, 0, 0.5]]}}, "notes_on_the_results": {"notes": ["The magnetic order is undecided, since the lowest states are too close to rank with confidence. DFT often gives a metal weak moments that the real one lacks, so this one's may not be real."]}, "run_times": {"relaxation_and_ground_state": ["The learned potential PET-MAD, first guess at the structure, which DFT may not use (18 atoms): 13 s on 4 vCPUs (Intel Xeon).", "r²SCAN single point, 2 runs (18 atoms): 25 s (72 k-points, light settings) and 48 s (16 k-points, spin-polarised) on 4 vCPUs (AMD EPYC).", "r²SCAN single point, 28 runs (spin-polarised): from 20 s to 2.9 min (both of those: 18 atoms, 72 k-points, light settings) on 16 vCPUs (AMD EPYC), summing to 31 min.", "r²SCAN relaxation, 2 runs (spin-polarised): 44 s (18 atoms, 72 k-points, 5 steps) and 3.1 min (36 atoms, 32 k-points, 6 steps) on 16 vCPUs (AMD EPYC).", "r²SCAN single point with band energies (18 atoms, 192 k-points, bands at 90 k-points, spin-polarised): 2.1 min on 16 vCPUs (AMD EPYC).", "r²SCAN single point with density of states (18 atoms, 32 k-points, 256-point k-mesh for the density of states, spin-polarised): 36 s on 16 vCPUs (AMD EPYC).", "r²SCAN+SOC single point with density of states (18 atoms, 32 k-points, 256-point k-mesh for the density of states): 2.4 min on 16 vCPUs (AMD EPYC).", "Together these used 11 vCPU-hours."]}}